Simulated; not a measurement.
{"formula": "Na3CuH4", "space_group": "Pmn2_1", "property": "spin–orbit splittings at the band edges", "method": {"name": "r²SCAN with spin–orbit coupling", "program": "dft", "known_error": "In our tests on 11 semiconductors with no atom heavier than tellurium, r²SCAN's split-off energies were typically 5% under the measured ones (in Carrier and Wei, arXiv:cond-mat/0403409), while its gaps are usually too narrow, and its spin splittings have had only one test against measurement (Sakano et al., arXiv:1205.3005)."}, "notes": ["The bands, and so the gap, were made self-consistent with spin–orbit coupling, with no atom moved.", "Coordinates of k are in the reciprocal axes of the conventional cell.", "The remaining notes are on the crystal's structure and ground state.", "The gap in r²SCAN is typically 20 to 30% too narrow, by our tests."], "values": {"r²SCAN_gap_without_the_coupling_eV": 2.42, "r²SCAN_gap_with_the_coupling_eV": 2.41, "valence_top_at": "near k = (0, 0.04, 0)", "conduction_bottom_at": "near k = (0, 0.12, 0)", "valence_spin_splitting_meV": 4, "valence_spin_splitting_coefficient_α_eV_Å": 0.05, "conduction_spin_splitting_meV": 5}, "structure": {"cell": {"a": 6.771, "b": 5.904, "c": 5.4}, "sites": [["Na", "2a", 0, 0.1153, 0], ["Na", "4b", 0.2431, 0.3259, 0.498], ["Cu", "2a", 0, 0.8092, 0.4933], ["H", "2a", 0, 0.078, 0.5726], ["H", "2a", 0, 0.7895, 0.1943], ["H", "4b", 0.2057, 0.6933, 0.5875]], "relaxed_in": "r²SCAN", "starting_structure": "a calculated one from the Alexandria database"}, "ground_state": {"method": "r²SCAN", "program": "dft", "energy_above_hull_meV_per_atom": 40, "magnetic_order": "none"}, "notes_on_the_results": {"notes": ["Without the coupling, neither edge is a threefold level that lies clear of the other bands, so no split-off energy is given.", "Spins at the valence edge: the band's two branches lie 4.3 meV apart. The edge lies 0.044 Å⁻¹ from Γ, where time reversal makes them meet, and 1.1 meV higher than the band there. Near Γ they part by 2αk, with a linear coefficient α of 0.05 eV Å across [0 0 1] and next to nothing along it. The spins circle round the point at right angles to k, in Rashba's pattern. Their component along any one axis makes up at most 56% of their squared length, with each direction of k weighted by its splitting squared. Rashba's pattern makes up 100% of the spins' squared length, with the same weights.", "Spins at the conduction edge: the band's two branches lie 5.3 meV apart. The edge lies 0.133 Å⁻¹ from Γ, where time reversal makes them meet, and 28 meV lower than the band there. That is more than the splitting, so the edge has been moved by something else, and no linear coefficient describes it."]}, "run_times": {"this_property": ["r²SCAN+SOC single point with band energies (16 atoms, 48 k-points, with a search for the band edges over many further k-points): 43 s on 16 vCPUs (Intel Xeon)."]}}